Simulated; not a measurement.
{"series": "the reactions of one bond (at Si131–O190, one of the stack's own Si–O bonds) in a stack of SiO₂ on strained Si₀.₇₅Ge₀.₂₅(001), by the reagent", "what_changes": "the reagent", "about": "These values are gathered from the members' own records, and the series may have further members that aren't given here. A pair of members is compared in the methods that have both. The methods disagree on it if two put it in opposite orders, each by more than any stated margin, and it's otherwise too close to tell if one is within that margin. Signs are counted likewise. A percentage is null where the mean size is within the margin. Agreement between methods doesn't show that they're right.", "quantities": [{"quantity": "the barrier from the start, in eV", "methods_and_checks": ["Plane-wave PAW DFT, with waves that fade out about a cutoff of 510 eV and end at 561, the one k-point (¼, ¼, ¼) and 0.01 eV of Gaussian smearing. A learned potential proposed each route, and r²SCAN and HSE06 each relaxed its ends and its elastic band, unless a member's note says otherwise. The other hybrids are single points on HSE06's path, and the other functionals on r²SCAN's. Each member has its own lowest route, so the partner atoms can differ, as well as what the series changes. A route has a start and an end. Each is this route's own local minimum, with the reactants or the products side by side, and their lowest form can lie well under it. Against 10 measured activation energies of H₂'s reaction with dangling bonds and of the H's loss, with zero-point terms, HSE06 was 0.35 eV off on average (16% of their size). That missed our marks, but beat predicting no change between like cases. The others' mean misses were: HISS 0.36 eV (17%), r²SCAN 0.39 eV (18%). At the Si and Ge of a channel, its barriers counted from H₂ in the gas were on average 0.33 eV too low (21%), and its energies to free an H atom 0.48 eV too high (18%). Some of the measured barriers count from H₂ dissolved in the oxide, which could move that first error by 0.1 eV (6%) either way. Those are all in Si, SiGe, SiC or SiO₂, and no other material's, passivant's or step's energy was checked. On SiO₂ on strained Si₀.₇₅Ge₀.₂₅(001): The disorder of so small a cell leaves a built-in field of about 0.5 V/nm in the film, in HSE06, which shifts its levels with depth. The alloy's order has two planes of pure Si and two of half Ge in turn, which a trend with depth will follow. The three planes beside interface 2 have no Ge."], "members": [{"member": "HF", "note": "The step is Si–O + HF → Si–F + H–O.", "HSE06": 1.69, "HISS": 1.78, "r²SCAN": 1.71, "r²SCAN+rVV10": 1.72, "RPBE": 1.64}, {"member": "H₂", "note": "The step is Si–O + H₂ → Si–H + H–O.", "HSE06": 3.0, "HISS": 3.15, "r²SCAN": 3.07, "r²SCAN+rVV10": 3.07, "RPBE": 3.03}, {"member": "H₂O", "note": "The step is Si–O + H₂O → Si–OH + H–O. In HSE06 and r²SCAN the step between the relaxed ends differs from its name, as Si99–O209 also forms.", "HSE06": 2.04, "HISS": 2.18, "r²SCAN": 2.08, "r²SCAN+rVV10": 2.08, "RPBE": 1.96}, {"member": "NH₃", "note": "The step is Si–O + NH₃ → Si–NH₂ + H–O. In HSE06 the step between the relaxed ends differs from its name, as Si134–N209 also breaks. In HSE06 and r²SCAN an atom over 5 Å away moves by over 0.4 Å between the ends, so the energies may include a change in the stack itself. The two paths differ in whether Si134–N209 changes, so some of the functionals' spread may come from that.", "HSE06": 2.47, "HISS": 2.6, "r²SCAN": 2.32, "r²SCAN+rVV10": 2.31, "RPBE": 2.23}], "agreement": {"margin": 0.05, "all methods": {"on_each_member's_sign": {"agree": 4, "disagree": 0}, "on_each_pair's_order": {"agree": 6, "disagree": 0}}, "HISS against HSE06": {"on_each_member's_sign": {"agree": 4, "disagree": 0}, "on_each_pair's_order": {"agree": 6, "disagree": 0}, "mean_difference": 0.128, "mean_absolute_difference_as_percent_of_the_mean_size": 5.5, "mean_absolute_difference_in_changes_between_members_as_percent_of_their_mean_size": 4.4}, "r²SCAN against HSE06": {"on_each_member's_sign": {"agree": 4, "disagree": 0}, "on_each_pair's_order": {"agree": 6, "disagree": 0}, "mean_difference": -0.005, "mean_absolute_difference_as_percent_of_the_mean_size": 3.0, "mean_absolute_difference_in_changes_between_members_as_percent_of_their_mean_size": 15.6}, "r²SCAN+rVV10 against HSE06": {"on_each_member's_sign": {"agree": 4, "disagree": 0}, "on_each_pair's_order": {"agree": 6, "disagree": 0}, "mean_difference": -0.005, "mean_absolute_difference_as_percent_of_the_mean_size": 3.3, "mean_absolute_difference_in_changes_between_members_as_percent_of_their_mean_size": 16.1}, "RPBE against HSE06": {"on_each_member's_sign": {"agree": 4, "disagree": 0}, "on_each_pair's_order": {"agree": 6, "disagree": 0}, "mean_difference": -0.085, "mean_absolute_difference_as_percent_of_the_mean_size": 4.3, "mean_absolute_difference_in_changes_between_members_as_percent_of_their_mean_size": 19.3}}}, {"quantity": "the reverse barrier, in eV", "methods_and_checks": ["Plane-wave PAW DFT, with waves that fade out about a cutoff of 510 eV and end at 561, the one k-point (¼, ¼, ¼) and 0.01 eV of Gaussian smearing. A learned potential proposed each route, and r²SCAN and HSE06 each relaxed its ends and its elastic band, unless a member's note says otherwise. The other hybrids are single points on HSE06's path, and the other functionals on r²SCAN's. Each member has its own lowest route, so the partner atoms can differ, as well as what the series changes. A route has a start and an end. Each is this route's own local minimum, with the reactants or the products side by side, and their lowest form can lie well under it. Against 10 measured activation energies of H₂'s reaction with dangling bonds and of the H's loss, with zero-point terms, HSE06 was 0.35 eV off on average (16% of their size). That missed our marks, but beat predicting no change between like cases. The others' mean misses were: HISS 0.36 eV (17%), r²SCAN 0.39 eV (18%). At the Si and Ge of a channel, its barriers counted from H₂ in the gas were on average 0.33 eV too low (21%), and its energies to free an H atom 0.48 eV too high (18%). Some of the measured barriers count from H₂ dissolved in the oxide, which could move that first error by 0.1 eV (6%) either way. Those are all in Si, SiGe, SiC or SiO₂, and no other material's, passivant's or step's energy was checked. On SiO₂ on strained Si₀.₇₅Ge₀.₂₅(001): The disorder of so small a cell leaves a built-in field of about 0.5 V/nm in the film, in HSE06, which shifts its levels with depth. The alloy's order has two planes of pure Si and two of half Ge in turn, which a trend with depth will follow. The three planes beside interface 2 have no Ge."], "members": [{"member": "HF", "note": "The step is Si–O + HF → Si–F + H–O.", "HSE06": 0.37, "HISS": 0.4, "r²SCAN": 0.38, "r²SCAN+rVV10": 0.4, "RPBE": 0.3}, {"member": "H₂", "note": "The step is Si–O + H₂ → Si–H + H–O.", "HSE06": 0.71, "HISS": 0.79, "r²SCAN": 0.68, "r²SCAN+rVV10": 0.69, "RPBE": 0.63}, {"member": "H₂O", "note": "The step is Si–O + H₂O → Si–OH + H–O. In HSE06 and r²SCAN the step between the relaxed ends differs from its name, as Si99–O209 also forms.", "HSE06": 0.5, "HISS": 0.51, "r²SCAN": 0.52, "r²SCAN+rVV10": 0.53, "RPBE": 0.47}, {"member": "NH₃", "note": "The step is Si–O + NH₃ → Si–NH₂ + H–O. In HSE06 the step between the relaxed ends differs from its name, as Si134–N209 also breaks. In HSE06 and r²SCAN an atom over 5 Å away moves by over 0.4 Å between the ends, so the energies may include a change in the stack itself. The two paths differ in whether Si134–N209 changes, so some of the functionals' spread may come from that.", "HSE06": 0.41, "HISS": 0.45, "r²SCAN": 0.39, "r²SCAN+rVV10": 0.39, "RPBE": 0.32}], "agreement": {"margin": 0.05, "all methods": {"on_each_member's_sign": {"agree": 4, "disagree": 0}, "on_each_pair's_order": {"agree": 5, "disagree": 0, "too_close_to_tell": 1}}, "HISS against HSE06": {"on_each_member's_sign": {"agree": 4, "disagree": 0}, "on_each_pair's_order": {"agree": 5, "disagree": 0, "too_close_to_tell": 1}, "mean_difference": 0.04, "mean_absolute_difference_as_percent_of_the_mean_size": 8.0, "mean_absolute_difference_in_changes_between_members_as_percent_of_their_mean_size": 19.8}, "r²SCAN against HSE06": {"on_each_member's_sign": {"agree": 4, "disagree": 0}, "on_each_pair's_order": {"agree": 5, "disagree": 0, "too_close_to_tell": 1}, "mean_difference": -0.005, "mean_absolute_difference_as_percent_of_the_mean_size": 4.0, "mean_absolute_difference_in_changes_between_members_as_percent_of_their_mean_size": 16.2}, "r²SCAN+rVV10 against HSE06": {"on_each_member's_sign": {"agree": 4, "disagree": 0}, "on_each_pair's_order": {"agree": 5, "disagree": 0, "too_close_to_tell": 1}, "mean_difference": 0.005, "mean_absolute_difference_as_percent_of_the_mean_size": 5.0, "mean_absolute_difference_in_changes_between_members_as_percent_of_their_mean_size": 18.0}, "RPBE against HSE06": {"on_each_member's_sign": {"agree": 4, "disagree": 0}, "on_each_pair's_order": {"agree": 5, "disagree": 0, "too_close_to_tell": 1}, "mean_difference": -0.0675, "mean_absolute_difference_as_percent_of_the_mean_size": 13.6, "mean_absolute_difference_in_changes_between_members_as_percent_of_their_mean_size": 17.1}}}, {"quantity": "the reaction energy, in eV", "methods_and_checks": ["Plane-wave PAW DFT, with waves that fade out about a cutoff of 510 eV and end at 561, the one k-point (¼, ¼, ¼) and 0.01 eV of Gaussian smearing. A learned potential proposed each route, and r²SCAN and HSE06 each relaxed its ends and its elastic band, unless a member's note says otherwise. The other hybrids are single points on HSE06's path, and the other functionals on r²SCAN's. Each member has its own lowest route, so the partner atoms can differ, as well as what the series changes. A route has a start and an end. Each is this route's own local minimum, with the reactants or the products side by side, and their lowest form can lie well under it. Against 10 measured activation energies of H₂'s reaction with dangling bonds and of the H's loss, with zero-point terms, HSE06 was 0.35 eV off on average (16% of their size). That missed our marks, but beat predicting no change between like cases. The others' mean misses were: HISS 0.36 eV (17%), r²SCAN 0.39 eV (18%). At the Si and Ge of a channel, its barriers counted from H₂ in the gas were on average 0.33 eV too low (21%), and its energies to free an H atom 0.48 eV too high (18%). Some of the measured barriers count from H₂ dissolved in the oxide, which could move that first error by 0.1 eV (6%) either way. Those are all in Si, SiGe, SiC or SiO₂, and no other material's, passivant's or step's energy was checked. On SiO₂ on strained Si₀.₇₅Ge₀.₂₅(001): The disorder of so small a cell leaves a built-in field of about 0.5 V/nm in the film, in HSE06, which shifts its levels with depth. The alloy's order has two planes of pure Si and two of half Ge in turn, which a trend with depth will follow. The three planes beside interface 2 have no Ge."], "members": [{"member": "HF", "note": "The step is Si–O + HF → Si–F + H–O.", "HSE06": 1.33, "HISS": 1.38, "r²SCAN": 1.33, "r²SCAN+rVV10": 1.32, "RPBE": 1.34}, {"member": "H₂", "note": "The step is Si–O + H₂ → Si–H + H–O.", "HSE06": 2.28, "HISS": 2.35, "r²SCAN": 2.38, "r²SCAN+rVV10": 2.38, "RPBE": 2.4}, {"member": "H₂O", "note": "The step is Si–O + H₂O → Si–OH + H–O. In HSE06 and r²SCAN the step between the relaxed ends differs from its name, as Si99–O209 also forms.", "HSE06": 1.54, "HISS": 1.67, "r²SCAN": 1.57, "r²SCAN+rVV10": 1.55, "RPBE": 1.49}, {"member": "NH₃", "note": "The step is Si–O + NH₃ → Si–NH₂ + H–O. In HSE06 the step between the relaxed ends differs from its name, as Si134–N209 also breaks. In HSE06 and r²SCAN an atom over 5 Å away moves by over 0.4 Å between the ends, so the energies may include a change in the stack itself. The two paths differ in whether Si134–N209 changes, so some of the functionals' spread may come from that.", "HSE06": 2.06, "HISS": 2.14, "r²SCAN": 1.93, "r²SCAN+rVV10": 1.93, "RPBE": 1.91}], "agreement": {"margin": 0.05, "all methods": {"on_each_member's_sign": {"agree": 4, "disagree": 0}, "on_each_pair's_order": {"agree": 6, "disagree": 0}}, "HISS against HSE06": {"on_each_member's_sign": {"agree": 4, "disagree": 0}, "on_each_pair's_order": {"agree": 6, "disagree": 0}, "mean_difference": 0.0825, "mean_absolute_difference_as_percent_of_the_mean_size": 4.6, "mean_absolute_difference_in_changes_between_members_as_percent_of_their_mean_size": 7.4}, "r²SCAN against HSE06": {"on_each_member's_sign": {"agree": 4, "disagree": 0}, "on_each_pair's_order": {"agree": 6, "disagree": 0}, "mean_difference": 0.0, "mean_absolute_difference_as_percent_of_the_mean_size": 3.6, "mean_absolute_difference_in_changes_between_members_as_percent_of_their_mean_size": 21.4}, "r²SCAN+rVV10 against HSE06": {"on_each_member's_sign": {"agree": 4, "disagree": 0}, "on_each_pair's_order": {"agree": 6, "disagree": 0}, "mean_difference": -0.0075, "mean_absolute_difference_as_percent_of_the_mean_size": 3.5, "mean_absolute_difference_in_changes_between_members_as_percent_of_their_mean_size": 21.1}, "RPBE against HSE06": {"on_each_member's_sign": {"agree": 4, "disagree": 0}, "on_each_pair's_order": {"agree": 6, "disagree": 0}, "mean_difference": -0.0175, "mean_absolute_difference_as_percent_of_the_mean_size": 4.6, "mean_absolute_difference_in_changes_between_members_as_percent_of_their_mean_size": 25.8}}}, {"quantity": "the top's height over the separated reactants, with the site neutral, any molecule in the gas and any carrier at the band edge of Si₀.₇₅Ge₀.₂₅, in eV", "methods_and_checks": ["Plane-wave PAW DFT, with waves that fade out about a cutoff of 510 eV and end at 561, the one k-point (¼, ¼, ¼) and 0.01 eV of Gaussian smearing. A learned potential proposed each route, and r²SCAN and HSE06 each relaxed its ends and its elastic band, unless a member's note says otherwise. The other hybrids are single points on HSE06's path, and the other functionals on r²SCAN's. Each member has its own lowest route, so the partner atoms can differ, as well as what the series changes. A route has a start and an end. Each is this route's own local minimum, with the reactants or the products side by side, and their lowest form can lie well under it. Against 10 measured activation energies of H₂'s reaction with dangling bonds and of the H's loss, with zero-point terms, HSE06 was 0.35 eV off on average (16% of their size). That missed our marks, but beat predicting no change between like cases. The others' mean misses were: HISS 0.36 eV (17%), r²SCAN 0.39 eV (18%). At the Si and Ge of a channel, its barriers counted from H₂ in the gas were on average 0.33 eV too low (21%), and its energies to free an H atom 0.48 eV too high (18%). Some of the measured barriers count from H₂ dissolved in the oxide, which could move that first error by 0.1 eV (6%) either way. Those are all in Si, SiGe, SiC or SiO₂, and no other material's, passivant's or step's energy was checked. On SiO₂ on strained Si₀.₇₅Ge₀.₂₅(001): The disorder of so small a cell leaves a built-in field of about 0.5 V/nm in the film, in HSE06, which shifts its levels with depth. The alloy's order has two planes of pure Si and two of half Ge in turn, which a trend with depth will follow. The three planes beside interface 2 have no Ge."], "members": [{"member": "HF", "note": "The step is Si–O + HF → Si–F + H–O.", "HSE06": 1.68, "HISS": 1.7, "r²SCAN": 1.51, "r²SCAN+rVV10": 1.36, "RPBE": 1.99}, {"member": "H₂", "note": "The step is Si–O + H₂ → Si–H + H–O.", "HSE06": 3.02, "HISS": 3.16, "r²SCAN": 3.04, "r²SCAN+rVV10": 2.95, "RPBE": 3.18}, {"member": "H₂O", "note": "The step is Si–O + H₂O → Si–OH + H–O. In HSE06 and r²SCAN the step between the relaxed ends differs from its name, as Si99–O209 also forms.", "HSE06": 2.06, "HISS": 2.1, "r²SCAN": 1.87, "r²SCAN+rVV10": 1.67, "RPBE": 2.45}, {"member": "NH₃", "note": "The step is Si–O + NH₃ → Si–NH₂ + H–O. In HSE06 the step between the relaxed ends differs from its name, as Si134–N209 also breaks. In HSE06 and r²SCAN an atom over 5 Å away moves by over 0.4 Å between the ends, so the energies may include a change in the stack itself. The two paths differ in whether Si134–N209 changes, so some of the functionals' spread may come from that.", "HSE06": 2.85, "HISS": 2.96, "r²SCAN": 2.66, "r²SCAN+rVV10": 2.41, "RPBE": 3.29}], "agreement": {"margin": 0.05, "all methods": {"on_each_member's_sign": {"agree": 4, "disagree": 0}, "on_each_pair's_order": {"agree": 5, "disagree": 1}}, "HISS against HSE06": {"on_each_member's_sign": {"agree": 4, "disagree": 0}, "on_each_pair's_order": {"agree": 6, "disagree": 0}, "mean_difference": 0.0775, "mean_absolute_difference_as_percent_of_the_mean_size": 3.2, "mean_absolute_difference_in_changes_between_members_as_percent_of_their_mean_size": 8.9}, "r²SCAN against HSE06": {"on_each_member's_sign": {"agree": 4, "disagree": 0}, "on_each_pair's_order": {"agree": 6, "disagree": 0}, "mean_difference": -0.132, "mean_absolute_difference_as_percent_of_the_mean_size": 5.9, "mean_absolute_difference_in_changes_between_members_as_percent_of_their_mean_size": 13.5}, "r²SCAN+rVV10 against HSE06": {"on_each_member's_sign": {"agree": 4, "disagree": 0}, "on_each_pair's_order": {"agree": 6, "disagree": 0}, "mean_difference": -0.305, "mean_absolute_difference_as_percent_of_the_mean_size": 12.7, "mean_absolute_difference_in_changes_between_members_as_percent_of_their_mean_size": 24.5}, "RPBE against HSE06": {"on_each_member's_sign": {"agree": 4, "disagree": 0}, "on_each_pair's_order": {"agree": 5, "disagree": 1}, "mean_difference": 0.325, "mean_absolute_difference_as_percent_of_the_mean_size": 13.5, "mean_absolute_difference_in_changes_between_members_as_percent_of_their_mean_size": 19.1}}}]}